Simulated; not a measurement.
{"formula": "EuPtCd", "space_group": "Pnma", "property": "magnetic ordering temperature, exchange couplings and magnons", "method": {"name": "r²SCAN+U (U = 5.4 eV on Eu) linear response, with a classical Monte Carlo", "program": "The DFT code and UppASD 6.0.2"}, "notes": ["These values belong to the calculated collinear order, which may well not be the real one, and another order would have others.", "The spins are turned slightly, with all the electrons free to relax, and the energy is mapped on E = −Σ J e·e over pairs of unit vectors, so a positive J favours parallel spins.", "The model leaves out anisotropy, which can hold a collinear order against a small gain.", "The Curie–Weiss temperature is much rougher than an ordering temperature, and can have the wrong sign where couplings compete.", "A coupling's neighbours are the number of such pairs that an atom of its first site has, on average.", "The values leave out spin–orbit coupling.", "The remaining notes are on the crystal's structure and ground state.", "r²SCAN puts Eu's filled 4f levels too high, which narrows the gap of a compound of divalent Eu or closes it, and its volume can be 5% too small.", "r²SCAN can choose the wrong magnetic order in a metal."], "caution": "Some of these results are doubtful; see the notes after them.", "structure": {"cell": {"a": 7.369, "b": 4.33, "c": 8.67}, "sites": [["Eu", "4c", 0.0384, 0.25, 0.1791], ["Pt", "4c", 0.2561, 0.25, 0.8714], ["Cd", "4c", 0.1382, 0.25, 0.5619]], "relaxed_in": "r²SCAN", "starting_structure": "a calculated one from the Materials Project"}, "values": {"curie_temperature_K": null, "mean_field_temperature_K": null, "curie_weiss_temperature_K": 22, "model_keeps_the_order": false, "magnon_bandwidth_meV": null, "mean_spins_with_what_they_induce_μB": {"Eu": 7.11}, "chief_couplings": [{"pair": "Eu–Eu", "distance_Å": 3.83, "neighbours": 2, "J_meV": 1.32}, {"pair": "Eu–Eu", "distance_Å": 3.88, "neighbours": 2, "J_meV": 0.28}, {"pair": "Eu–Eu", "distance_Å": 4.33, "neighbours": 2, "J_meV": -0.38}, {"pair": "Eu–Eu", "distance_Å": 5.76, "neighbours": 4, "J_meV": 0.83}, {"pair": "Eu–Eu", "distance_Å": 5.82, "neighbours": 4, "J_meV": 0.72}, {"pair": "Eu–Eu", "distance_Å": 8.41, "neighbours": 4, "J_meV": -0.23}, {"pair": "Eu–Eu", "distance_Å": 10.71, "neighbours": 2, "J_meV": -0.25}]}, "ground_state": {"method": "r²SCAN", "program": "dft", "energy_above_hull_meV_per_atom": 0, "magnetic_order": "ferromagnetic", "kind_of_order_is_decided_in_this_method": false}, "notes_on_the_results": {"notes": ["Europium's couplings are weak, so they can be sensitive to the PAW data, to the U, and to the orbitals on which that acts, which here are orthogonalised pseudo-atomic ones.", "In this calculation it is a metal.", "All of one atom's couplings add up to: Eu +5.67 meV. The model fades them out between 12 and 24 Å, and each sum is of the faded ones, though the chief couplings are given whole. Couplings that aren't listed change these sums markedly.", "Cooled in UppASD, the model ends in a spiral with a period of about 35 Å, 0.12 meV per spin below this order. That gain is 4.1% of the cooled state's energy. In that state the Eu–Eu pairs at 3.83 Å that are parallel in this order have a mean cosine of +0.76, and the Eu–Eu pairs at 5.76 Å that are parallel in this order have a mean cosine of +0.71.", "In a classical Monte Carlo (UppASD) the cooled state orders at 12 K, against 23 K in mean field. Since that state isn't the collinear order that was calculated, neither of its temperatures is given as a value. Couplings from small turns may not hold so far from the calculated order, so they suggest only that turning some spins would lower it.", "The response is on a k-mesh of 448 points, with a smearing of 0.1 eV.", "A metal's distant couplings converge slowly. In our test on 142 metals of up to 16 atoms, by the force theorem, a k-mesh 1.5 times as fine, with the couplings faded out by 36 Å, changed the mean-field temperature by a median 1%. It changed those stiffnesses and magnon speeds that we would give as values by a median 3%, and one in ten by over 14%, and it reversed the order's stability against small turns in 9 of the metals.", "The remaining notes are on the crystal's structure and ground state.", "Learned potentials relaxed some other structures of this formula and put them higher, and DFT didn't calculate them, so one may still be lower.", "The magnetic order is undecided, since the lowest states are too close to rank with confidence.", "Spin–orbit coupling takes the ground state's density of states at the Fermi level from 0.58 to 0.85 per eV per atom. So large a change may come from a sharp peak, and is then unreliable."]}, "run_times": {"this_property": ["r²SCAN+U single point (12 atoms, 60 k-points, spin-polarised, light settings): 25 s on 4 vCPUs (AMD EPYC).", "r²SCAN+U single point with exchange couplings (12 atoms, 448 k-points, spin-polarised): 38 min on 16 vCPUs (Intel Xeon).", "UppASD, classical Heisenberg Monte Carlo temperature scan with the model's ground state (4 spins and 1,660 couplings per cell, supercells of some thousands of spins): 5.2 min on 2 vCPUs (AMD EPYC).", "Together these used 10 vCPU-hours."]}}